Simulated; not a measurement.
{"formula": "ScHf5Si4", "space_group": "P4/m", "property": "relaxed structure and formation energy", "method": {"name": "r²SCAN", "program": "dft", "known_error": "On alloys and other crystals with few anions or none in our tests, it missed measured formation enthalpies by 0.05 eV per atom and volumes by 1.5% on average. Its competing phases and elements may have used any of our builds. Put on one zero, their energies agreed within 0.13 meV per atom in nine of ten, but about one magnetic run in fifty ended in another state."}, "notes": ["A learned potential took the relaxation's first steps, and DFT finished it. No distortion of lower symmetry was looked for, except any that an order of spins or orbitals brings, so the crystal may be unstable against one.", "The values with spin–orbit coupling rest on a further run, with no atom moved and the spins started along c. All the others leave it out.", "The hull is built from a list of measured and predicted phases of these elements, in the same method. Most of those were relaxed by a learned potential and then loosely by DFT, which in a few left the potential's cell as it was.", "In our tests the cohesive energies of 22 transition metals missed by 0.4 eV per atom on average, and a compound carries its elements' errors in proportion.", "The states at the Fermi level are averaged over about 0.1 eV.", "A label such as Hf1 counts that element's sites, in the structure's order.", "The formation energy is relative to hcp Sc (ferromagnetic in r²SCAN, unlike the real metal; the moments lower that metal by about 40 meV per Sc atom), hcp Hf and diamond Si.", "Our list of phases has no other structure of this formula, so none was compared.", "The relaxed crystal is itself among the listed phases, one from the Materials Project."], "caution": "Some of these results are doubtful; see the notes after them.", "structure": {"cell": {"a": 7.01, "c": 3.679}, "sites": [["Sc", "1a", 0, 0, 0], ["Hf", "1c", 0.5, 0.5, 0], ["Hf", "4k", 0.1753, 0.3313, 0.5], ["Si", "4j", 0.1237, 0.624, 0]], "relaxed_in": "r²SCAN", "before_relaxation": {"source": "a calculated one from the Materials Project", "space_group": "P4/m", "cell": {"a": 7.028, "c": 3.711}, "sites": [["Sc", "1a", 0, 0, 0], ["Hf", "1c", 0.5, 0.5, 0], ["Hf", "4k", 0.1755, 0.3309, 0.5], ["Si", "4j", 0.1237, 0.6239, 0]]}}, "values": {"formation_energy_eV_per_atom": -0.814, "energy_above_hull_meV_per_atom": 26, "cohesive_energy_eV_per_atom": 6.26, "band_gap_eV": 0.0, "states_at_fermi_level_per_eV_per_atom": 0.62, "unenhanced_sommerfeld_coefficient_mJ_per_K2_per_mol_of_atoms": 1.45, "density_g_per_cm3": 9.64, "volume_Å3_per_atom": 18.08, "magnetic_order": "ferromagnetic", "kind_of_order_is_decided_in_this_method": true, "net_moment_μB_per_formula_unit": 0.78, "formation_energy_with_spin_orbit_eV_per_atom": -0.816, "band_gap_with_spin_orbit_eV": 0.0, "states_at_fermi_level_with_spin_orbit_per_eV_per_atom": 0.69, "dimensions_of_bonding": 3, "is_polar": false, "nearest_neighbours_Å": {"Si–Si": 2.46, "Hf–Si": 2.74, "Sc–Si": 2.77}, "neighbours": {"Sc": "4 Si at 2.77 Å, 8 Hf at 3.21 Å and 2 Sc at 3.68 Å", "Hf1": "4 Si at 2.78 Å and 10 Hf (8 at 3.16 and 2 at 3.68 Å)", "Hf2": "6 Si (2 at 2.74, 2 at 2.78 and 2 at 2.81 Å), 9 Hf at 3.16 to 3.72 Å and 2 Sc at 3.21 Å", "Si": "1 Si at 2.46 Å, 7 Hf (2 at 2.74, 3 at 2.78 and 2 at 2.81 Å) and 1 Sc at 2.77 Å"}, "lowest_mixture_of_other_formulas": [{"formula": "Hf3Si2", "space_group": "P4/mbm", "share_of_atoms": 0.833, "formation_energy_eV_per_atom": -0.843, "structure_is_from": "the Materials Project"}, {"formula": "Sc5Si3", "space_group": "P6_3/mcm", "share_of_atoms": 0.133, "formation_energy_eV_per_atom": -0.81, "structure_is_from": "the Materials Project"}, {"formula": "ScSi", "space_group": "Cmcm", "share_of_atoms": 0.033, "formation_energy_eV_per_atom": -0.87, "structure_is_from": "the Materials Project"}], "energy_above_that_mixture_meV_per_atom": 26}, "notes_on_the_results": {"notes": ["DFT often gives a metal weak moments that the real one lacks, so this one's may not be real."]}, "run_times": {"relaxation_and_ground_state": ["r²SCAN single point, 11 runs: from 11 s (10 atoms, 180 k-points, spin-polarised, light settings) to 3.5 min (20 atoms, 90 k-points, spin-polarised, light settings) on 4 vCPUs, summing to 14 min.", "r²SCAN relaxation (10 atoms, 216 k-points, spin-polarised, 5 steps): 68 s on 4 vCPUs (Intel Xeon Platinum 8488C).", "r²SCAN single point with band energies (10 atoms, 450 k-points, bands at 189 k-points, spin-polarised): 92 s on 4 vCPUs (Intel Xeon).", "r²SCAN single point with density of states (10 atoms, 108 k-points, 864-point k-mesh for the density of states, spin-polarised): 27 s on 4 vCPUs (Intel Xeon 6975P-C).", "r²SCAN+SOC single point with density of states (10 atoms, 108 k-points, 864-point k-mesh for the density of states): 2.5 min on 4 vCPUs (AMD EPYC 9R45).", "Together these used 77 vCPU-minutes."]}}